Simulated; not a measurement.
{"step": "MoO2(acac)2* → MoO2(CH3C(O)CC(CH3)O)(acac)* + H*", "covered_by": "Si*, 20 in the cell, or 11.4 a nm²", "abbreviations": {"acac": "acetylacetonate, C5H7O2"}, "face": "Mo(110)", "about": "Part of a network of reactions for the thermal atomic layer deposition of Mo on itself. The slab was cut from the crystal at rev-vdW-DF2's lattice (a = 3.149 Å), and is 6.7 Å thick, with its lowest 50% of atoms held. In rev-vdW-DF2's tests of this slab with Cl, CO and an adatom, a finer k-mesh than the energies' moved an energy of adsorption by up to 0.03 eV (1.5%), a wider cell (where the site was the same) by 0.02 eV (0.8%), and more held layers by 0.02 eV (0.9%), where the percentages are of those energies' mean size. ", "method": "Plane-wave PAW DFT in our DFT code. rev-vdW-DF2 made the structures and vibrations, from starts that learned potentials proposed, and r²SCAN+rVV10, optB88-vdW and RPBE are single points on those structures. optB88-vdW is close kin to rev-vdW-DF2, so their agreement shows little. RPBE has no dispersion, so it binds large fragments too weakly, to the slab and to each other. A star marks what is adsorbed. Energies are electronic, with no zero-point energy unless they say so. PET-MAD ran with D3 dispersion. The slab is Mo100, with its lowest 50 atoms held, in a cell of 1.75 nm² by 30 Å, with a dipole correction. Its k-mesh is 2×2 shifted for structures and 3×3 for energies, which are extrapolated from a Gaussian smearing of 0.2 eV. Each energy had a search for lower electronic states. rev-vdW-DF2's also tested for a magnet, and the other methods have spin only where it found one. In a bond or a structure the slab's atoms are marked (s) and the layer's (l), and z is from the slab's highest atom under the layer alone. Atoms count as bonded within 1.22 times the sum of their covalent radii plus 0.1 Å, and hollows of different stacking aren't told apart. Wavenumbers are with the slab held still, so by the reduced mass the stretch of a bond to one of its atoms is too low, by up to about half where that atom is much the lighter. The layer is held still too, so the stretch of a heavy atom's bond to one of its light atoms can be several times too low. The layer serves as the surface. Its atoms stay near their places in the lowest arrangement found in which all touch the slab, and none of the slab's moves by over about 1.8 Å. Each energy is taken against that layer alone. Whatever the equation names is added to the whole layer. Whether such a layer would form, or last at a process's temperature, isn't tested here. Each reactant and product is at its lowest found, in a cell of its own with the whole layer. But MoO2(acac)2* was sought by landing the free molecule, so a lower form may lie behind a barrier. A path may pass through such a form, and the values still count from the given one.", "the_layer_alone_in_rev-vdW-DF2": {"copies_by_their_bonds": {"Si to 3 Mo": 12, "Si to 4 Mo": 8}, "contacts_of_bonding_length_between_copies": {"Si–Si": 28}}, "search": "The learned potential PET-MAD began 18 scans and 40 guesses with the bonds half made, and refined the lowest. DFT tried 1 of its lowest paths, and a lower one may exist. Moves between sites are taken to be faster than the step.", "known_errors": ["Against 15 barriers of small molecules on Ru, Rh, Ir and NiAl, derived from measurements (three are those of functionals that match molecular beams, one of them RPBE), the mean absolute error was 0.41 eV (46% of the mean size) in rev-vdW-DF2, 0.50 (55%) in r²SCAN+rVV10, 0.35 (39%) in optB88-vdW and 0.16 (18%) in RPBE. On average rev-vdW-DF2 put the 7 from the gas 0.56 eV (77%) too low, the 5 splittings on the surface 0.29 eV (31%) too low and the 3 recombinations 0.28 eV (22%) too high. In rev-vdW-DF2, 29 differences between them of over 0.2 eV (0.87 on average) were 58% off, and 86% had the right sign. So rev-vdW-DF2 missed our pass mark (0.2 eV and 25%, with differences under 50% off and 85% right in sign). RPBE met it. Trends between faces are barely tested. No measured case had a halogen, a precursor or a large ligand, or was on Mo or a silicide.", "In all 26 whole reactions that were checked against tabulated enthalpies (of metal halides, carbonyls and RuO₄), all four methods put the way from the gaseous precursor to the film too far uphill, by a mean 1.6 to 1.9 eV a molecule (47% to 57% of the mean size). Their spread doesn't show this error, and how it's shared among the steps is unknown.", "That check is of clean faces. Among spectators only two values were checked, water's binding among O on Ru and CO's barrier to burning among O on Rh (with 0.44 of a layer, against the measured 0.5), and the mean absolute error was 0.18 eV (20% of the mean size) in rev-vdW-DF2, 0.33 (37%) in r²SCAN+rVV10, 0.18 (21%) in optB88-vdW and 0.27 (30%) in RPBE. These are too few for a pass.", "A lower arrangement may exist. A fragment that is no step's reactant has seldom had such a start.", "Of 161 random states and tops on covered faces, a search twice as long from another seed found one lower by over 0.1 eV for 29 (18%), by 1.12 eV at most, and only a higher one for 25. It found one for 1 of the 2 that had none.", "In 14 random cases with no spin in the narrower cells, VASP's r²SCAN+rVV10 gave the saddles' heights over their two ends within 0.008 eV of this program's on average (1.0% of their mean size), and 0.04 eV at worst."], "outcome": "The top is a saddle that was converged on DFT's forces, with a negative curvature along its mode. DFT relaxations from its two sides gave the structures before and after it. Those could stop at 0.05 eV/Å, so either may be a shelf and no true minimum.", "top_above_the_reactants_eV": {"covered": {"rev-vdW-DF2": 1.67, "r²SCAN+rVV10": 1.84, "optB88-vdW": 1.92, "RPBE": 3.37, "range": "1.70 eV, 77% of their mean size (0.25 eV without RPBE)"}, "clean": {"r²SCAN+rVV10": 0.68, "optB88-vdW": 0.68, "RPBE": 0.7}}, "top_above_the_free_molecule_eV": {"covered": {"rev-vdW-DF2": -1.47, "r²SCAN+rVV10": -2.07, "optB88-vdW": -1.43, "RPBE": 1.74, "range": "3.81 eV, 227% of their mean size (0.64 eV without RPBE)", "signs": "differ, but only by RPBE's"}, "clean": {"rev-vdW-DF2": -5.41, "r²SCAN+rVV10": -5.99, "optB88-vdW": -5.27, "RPBE": -2.04}}, "rise_of_the_top_from_the_clean_face_eV": {"rev-vdW-DF2": 3.94, "r²SCAN+rVV10": 3.92, "optB88-vdW": 3.84, "RPBE": 3.78, "range": "0.16 eV, 4% of their mean size (0.10 eV without RPBE)", "signs": "agree"}, "rates": {"about": "By transition-state theory, at kT/h over the highest in free energy of the top and the two sides, with no tunnelling, diffusion or count of equivalent paths. Where two fragments meet, a constant is per site, and is to be multiplied by both coverages. The adsorbate's atoms vibrate harmonically on a rigid slab, with imaginary modes and those under 50 cm⁻¹ raised to that, which understates the entropy of what is loosely bound. They leave out the layer's own vibrations and the entropy of its arrangements. The products apart have no energy here, so no rise to them is counted.", "°C": [200, 300, 400], "forward": {"rev-vdW-DF2_zero_point_change_to_the_top_eV": -0.16, "rev-vdW-DF2_prefactor_over_the_top_at_300_°C_per_s": "4.2e+08", "log10_rate_constant_per_s": {"rev-vdW-DF2": [-7.4, -4.7, -2.7], "r²SCAN+rVV10": [-9.2, -6.1, -4.0], "optB88-vdW": [-10.0, -6.8, -4.6], "RPBE": [-25.5, -19.6, -15.5], "range": [18.1, 14.9, 12.8], "range_without_RPBE": [2.6, 2.1, 1.9]}}, "from_the_gas": {"about": "Of an ideal gas that is trapped at every collision, and then either leaves or takes this step, on 15 sites a nm².", "collisions_per_site_and_s_at_10_Pa": [4500.0, 4100.0, 3700.0], "log10_chance_per_collision": {"rev-vdW-DF2": [0.0, 0.0, -0.1], "r²SCAN+rVV10": [0.0, 0.0, 0.0], "optB88-vdW": [0.0, 0.0, -0.1], "RPBE": [-28.5, -25.5, -23.4], "range": [28.5, 25.5, 23.4], "range_without_RPBE": [0.0, 0.0, 0.1]}}}, "in_rev-vdW-DF2": {"apart": {"MoO2(acac)2*": "O to 1 Si (×2)"}, "along_the_path": {"before": {"eV_against_the_top_on_the_structures_mesh": -0.55, "parting_C22–H23_Å": 1.13, "bonded": "C to 1 Si (×5); O to 1 Si (×2)"}, "top": {"eV_against_the_top_on_the_structures_mesh": 0.0, "parting_C22–H23_Å": 1.59, "bonded": "C to 1 Si (×5); O to 1 Si (×2); H to 1 Si"}, "after": {"eV_against_the_top_on_the_structures_mesh": -1.01, "parting_C22–H23_Å": 3.13, "bonded": "C to 1 Si (×5); O to 1 Si (×2); H to 1 Si"}}, "at_the_top": {"bonds_to_the_slab_Å": {"C6–Si(l)": [1.94], "O7–Si(l)": [1.75], "C8–Si(l)": [1.95], "C10–Si(l)": [2.02], "C20–Si(l)": [1.93], "O21–Si(l)": [1.8], "C22–Si(l)": [1.9], "H23–Si(l)": [1.7]}, "own_bonds_Å": {"C2–C6": 1.52, "Mo1–O7": 2.43, "C6–O7": 1.45, "C6–C8": 1.57, "C8–C10": 1.56, "C10–C11": 1.53, "Mo1–O15": 1.91, "C10–O15": 1.4, "C16–C20": 1.53, "Mo1–O21": 2.25, "C20–O21": 1.46, "C20–C22": 1.53, "C22–C24": 1.43, "C24–C25": 1.49, "Mo1–O29": 2.12, "C24–O29": 1.29, "Mo1–O30": 1.7, "Mo1–O31": 1.7}, "bader_charge_e": -4.35, "bader_charges_e": {"Mo1": 2.57, "C2": 0.01, "C6": -0.14, "O7": -1.3, "C8": -0.61, "C10": 0.03, "C11": 0.01, "O15": -1.06, "C16": 0.01, "C20": -0.16, "O21": -1.27, "C22": -0.73, "C24": 0.76, "C25": 0.01, "O29": -1.14, "O30": -0.76, "O31": -0.77}, "work_function_eV": {"the_layer_alone": 5.12, "with_it": 5.12}, "wavenumbers_cm-1": "1020i 62 81 100 113 119 126 142 159 188 193 207 222 225 231 235 242 246 281 285 296 299 323 328 341 344 357 373 384 413 428 456 490 505 543 564 572 587 611 640 715 729 781 810 817 876 904 914 939 940 964 969 989 998 1000 1015 1017 1037 1053 1062 1085 1099 1103 1111 1122 1233 1319 1343 1345 1357 1359 1374 1413 1415 1420 1423 1429 1430 1431 1435 2907 2921 2926 2938 2941 2991 3000 3002 3006 3012 3042 3052 3053", "structure_Å": "Mo1 0.00 0.00 5.57; C2 -3.53 -0.53 4.85; H3 -3.15 -0.12 5.80; H4 -3.48 -1.63 4.90; H5 -4.59 -0.25 4.75; C6 -2.76 0.00 3.65; O7 -1.41 -0.54 3.66; C8 -2.74 1.56 3.62; H9 -3.44 1.93 4.40; C10 -1.36 2.25 3.84; C11 -1.55 3.72 4.23; H12 -2.05 3.76 5.21; H13 -2.16 4.26 3.49; H14 -0.58 4.22 4.31; O15 -0.58 1.66 4.84; C16 3.14 -0.49 4.60; H17 3.24 0.61 4.58; H18 2.84 -0.79 5.61; H19 4.13 -0.93 4.39; C20 2.19 -0.97 3.50; O21 0.90 -0.28 3.52; C22 1.93 -2.47 3.61; H23 0.47 -2.83 3.07; C24 1.34 -2.85 4.85; C25 1.25 -4.27 5.30; H26 2.08 -4.88 4.92; H27 1.19 -4.31 6.39; H28 0.31 -4.70 4.90; O29 0.72 -2.00 5.59; O30 1.27 0.60 6.53; O31 -1.23 -0.44 6.66; Si(l) -3.58 -0.67 2.03; Si(l) -0.37 -0.46 2.26; Si(l) -3.33 2.15 1.86; Si(l) -0.54 2.27 1.99; Si(l) 2.88 -0.45 1.77; Si(l) 2.78 -3.39 2.18; Si(l) -0.72 -3.39 2.01"}}, "notes": ["MoO2(acac)2* is bound differently on the clean face (Mo to 4 Mo; C to 1 Mo (×2); C to 3 Mo; H to 1 Mo; O to 1 Mo; O to 3 Mo (×2)), so the two faces' values are of unlike states.", "MoO2(acac)2* is taken as it lands from the gas, with no full bond from its Mo to the slab. A form with one may be much lower, and may be the one in which it lands on another face.", "The two faces' tops are bound in unlike ways, so their difference includes a change of path."], "doubts": ["Some of these results are doubtful; see the notes after them."], "notes_on_the_results": {"doubts": ["In rev-vdW-DF2 1 of 4 starts of MoO2(acac)2* on the clean face didn't stay as they were. The lowest of those became MoO(acac)2* + O*, 0.04 eV below the given state, which may be short-lived."]}, "run_times": ["a search for a fragment's layers with the learned potential PET-MAD (137 atoms): 3,176 s on 16 vCPUs (AMD EPYC).", "anneals by molecular dynamics, and relaxations with a learned potential, and not DFT (120 atoms): 84 s on one shared H100.", "relaxations with a learned potential, and not DFT (120 atoms): 1 s on one shared H100.", "rev-vdW-DF2 relaxation of a slab in our DFT code, 5 runs (120 atoms): 150 to 402 s each on 16 vCPUs (AMD EPYC, Intel Xeon).", "rev-vdW-DF2 single point on a slab in our DFT code, with a search for lower electronic states, 2 runs (120 atoms): 283 to 469 s each on 16 vCPUs (AMD EPYC, Intel Xeon).", "a search for a fragment's poses with the learned potential PET-MAD (151 atoms): 3,599 s on 16 vCPUs (Intel Xeon).", "a search for a step's saddles with the learned potential PET-MAD (151 atoms): 1,698 s on 16 vCPUs (AMD EPYC).", "rev-vdW-DF2 search for a saddle and its ends in our DFT code, with the learned potential PET-MAD choosing the steps (151 atoms): 2,118 s on 16 vCPUs (Intel Xeon).", "a run of our DFT code that needed more memory, 2 runs (120 to 151 atoms): 296 to 1,025 s each on 16 vCPUs (Intel Xeon).", "rev-vdW-DF2 single point on a slab in our DFT code, with a search for lower electronic states, 2 runs (120 to 151 atoms): 538 to 638 s each on 32 vCPUs (AMD EPYC, Intel Xeon).", "r²SCAN+rVV10 single point on a slab in our DFT code, with a search for lower electronic states, 2 runs (120 to 151 atoms): 301 to 596 s each on 16 vCPUs (AMD EPYC).", "optB88-vdW single point on a slab in our DFT code, with a search for lower electronic states, 2 runs (120 to 151 atoms): 123 to 181 s each on 16 vCPUs (AMD EPYC).", "RPBE single point on a slab in our DFT code, with a search for lower electronic states, 2 runs (120 to 151 atoms): 113 to 168 s each on 16 vCPUs (AMD EPYC).", "rev-vdW-DF2 force constants of an adsorbate by finite differences in our DFT code, 6 runs (151 atoms): 1,331 to 6,066 s each on 16 vCPUs (AMD EPYC, Intel Xeon)."]}